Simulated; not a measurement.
{"formula": "V3Mo6Cr2", "space_group": "C2/m", "property": "altermagnetism and spin splitting", "method": {"name": "r²SCAN", "program": "dft", "known_error": "Its classing of a given order agreed with a second analysis for all 137 antiferromagnets in our tests, so it is as sure as the calculated order and structure."}, "notes": ["The remaining notes are on the crystal's structure and ground state.", "r²SCAN puts the magnetic metals Cr, Fe and Co too low in energy beside many of their compounds, so one that has been made can seem unstable, most of all where that element is among its competing phases.", "r²SCAN can give a metal moments that are too large, or that the real one lacks, and can choose the wrong order."], "values": {"is_altermagnet": false, "largest_spin_moment_within_a_sphere_μB": 2.11}, "structure": {"cell": {"a": 27.618, "b": 4.334, "c": 2.669, "beta": 93.77}, "sites": [["V", "2a", 0, 0, 0], ["V", "4i", 0.1806, 0, 0.4564], ["Mo", "4i", 0.089, 0, 0.7357], ["Mo", "4i", 0.2731, 0, 0.1784], ["Mo", "4i", 0.3648, 0, 0.9125], ["Cr", "4i", 0.4575, 0, 0.6346]], "relaxed_in": "r²SCAN", "starting_structure": "a calculated one from the Alexandria database"}, "ground_state": {"method": "r²SCAN", "program": "dft", "energy_above_hull_meV_per_atom": 75, "magnetic_order": "antiferromagnetic"}, "notes_on_the_results": {"notes": ["In the calculated order, spins are opposed in all of the Cr–Cr pairs at 2.50 Å and in all of the Cr–V1 pairs at 2.62 Å. An element's sites are numbered as they come in the structure. The real crystal's pattern can be another.", "It isn't an altermagnet, since a translation takes one spin's atoms to the other's, which makes the two spins' bands the same at every k-point. None of the orders that were searched is one."]}}